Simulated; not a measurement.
{"formula": "PbUSn2S6", "space_group": "R3", "property": "spin–orbit splittings at the band edges", "method": {"name": "r²SCAN with spin–orbit coupling", "program": "dft", "known_error": "In our tests on 11 semiconductors with no atom heavier than tellurium, r²SCAN's split-off energies were typically 5% under the measured ones (in Carrier and Wei, arXiv:cond-mat/0403409), while its gaps are usually too narrow, and its spin splittings have had only one test against measurement (Sakano et al., arXiv:1205.3005)."}, "notes": ["The bands, and so the gap, were made self-consistent with spin–orbit coupling, with no atom moved.", "Coordinates of k are in the reciprocal axes of the conventional cell.", "The remaining notes are on the crystal's structure and ground state.", "The ground state's two gaps alone don't show whether spin–orbit coupling has inverted the bands.", "Without spin–orbit coupling, the gap in r²SCAN+rVV10 of a compound of Pb, Bi or Po can be far wider than the real one, as it is in PbTe and Bi₂Te₃.", "With spin–orbit coupling a gap in r²SCAN+rVV10 is usually too narrow, unless the bands are inverted, so it needn't be nearer the real one than the gap without."], "caution": "Some of these results are doubtful; see the notes after them.", "structure": {"cell": {"a": 7.084, "c": 18.195}, "sites": [["Pb", "3a", 0, 0, 0], ["U", "3a", 0, 0, 0.4869], ["Sn", "3a", 0, 0, 0.2854], ["Sn", "3a", 0, 0, 0.7961], ["S", "9b", 0.0033, 0.3793, 0.2241], ["S", "9b", 0.0155, 0.7244, 0.3958]], "relaxed_in": "r²SCAN+rVV10", "starting_structure": "a calculated one from the Alexandria database"}, "values": {"r²SCAN_gap_without_the_coupling_eV": 0.55, "r²SCAN_gap_with_the_coupling_eV": 0.36, "valence_top_at": "near k = (0, 0, 1.25)", "conduction_bottom_at": "near k = (0.5, −0.38, 1.25)", "valence_spin_splitting_meV": 22, "valence_spin_splitting_coefficient_α_eV_Å": 0.18, "conduction_spin_splitting_meV": 56, "conduction_spin_splitting_coefficient_α_eV_Å": 0.27}, "ground_state": {"method": "r²SCAN+rVV10", "program": "dft", "energy_above_hull_meV_per_atom": 153, "magnetic_order": "none"}, "notes_on_the_results": {"notes": ["In so narrow a gap the coupling may have inverted the bands, which this calculation doesn't check.", "r²SCAN's gap with the coupling, 0.36 eV, is well under HSE06's with spin–orbit coupling, 0.91, which can make the spin splittings many times too large.", "Without the coupling, neither edge is a threefold level that lies clear of the other bands, so no split-off energy is given.", "Spins at the valence edge: the band's two branches lie 22 meV apart. The edge lies 0.086 Å⁻¹ from the zone-boundary point k = (0, 0, 1.5), where time reversal makes them meet, and 2.8 meV higher than the band there. Near that point they part by 2αk, with a linear coefficient α of 0.18 eV Å across [0 0 1] and 0.14 along it. The spins mix Rashba's pattern with a radial one. Their component along any one axis makes up at most 40% of their squared length, with each direction of k weighted by its splitting squared. Rashba's pattern makes up 80% of the spins' squared length, with the same weights.", "Spins at the conduction edge: the band's two branches lie 56 meV apart. The edge lies 0.154 Å⁻¹ from the zone-boundary point k = (0, 0.5, 1), where time reversal makes them meet, and 19 meV lower than the band there. Near that point they part by 2αk, with a linear coefficient α of 0.27 eV Å roughly along [2 3 0], 0.19 along [3 −2 −1], and next to nothing at right angles to both. The spins mix Rashba's pattern with Dresselhaus's. Their component along any one axis makes up at most 90% of their squared length, with each direction of k weighted by its splitting squared. But the spin–orbit field that splits the branches keeps less to one axis than the spins do, since they follow it more fully along some axes than along others. The field's share, which is the largest α² over the sum of α² along α's three principal axes, is 65%, and counts as the overall share. Rashba's pattern makes up 50% of the spins' squared length, with the same weights."]}, "run_times": {"this_property": ["r²SCAN single point, 2 runs (10 atoms): 18 s (50 k-points) and 30 s (162 k-points) on 4 vCPUs (Intel Xeon).", "r²SCAN single point with band energies (10 atoms, 98 k-points, bands at 89 k-points): 13 s on 16 vCPUs (Intel Xeon).", "r²SCAN single point with band energies (10 atoms, 98 k-points, bands at 42 k-points): 37 s on 4 vCPUs (Intel Xeon).", "r²SCAN+SOC single point with band energies (10 atoms, 4×4×4 k-mesh, with a search for the band edges over many further k-points): 35 s on 16 vCPUs (Intel Xeon).", "Together these used 18 vCPU-minutes."]}}